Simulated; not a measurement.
{"formula": "BaRu2Ga3", "space_group": "Cmcm", "property": "Bader charges", "method": {"name": "r²SCAN, with Bader's analysis of the density", "program": "our DFT code", "known_error": "In our tests on over 100 crystals, our DFT code's and VASP's mean charges of an element differed by 0.01 e in the median, and by about 0.3 e at most, in perchlorates, where our DFT code's match a calculation with all the electrons."}, "notes": ["Sites are numbered by element in the order of the structure's list, and are given only where an element's atoms differ by 0.05 e or more.", "A Bader charge is not an oxidation state: in a salt it's usually smaller, and in an alloy it also counts how the atoms share the space.", "Our own script averages the atoms' charges, and gives any maximum of the density on a bond between two like atoms of a non-metal or metalloid to those atoms.", "Electrons between the atoms, as in an electride, count as an atom's unless the density has a maximum there."], "caution": "The crystal's structure or ground state is in some doubt; see the notes after the results.", "structure": {"cell": {"a": 10.654, "b": 7.816, "c": 5.667}, "sites": [["Ba", "4c", 0, 0.1491, 0.25], ["Ru", "8e", 0.3072, 0, 0], ["Ga", "4c", 0, 0.5639, 0.25], ["Ga", "8g", 0.2061, 0.7731, 0.25]], "relaxed_in": "r²SCAN", "starting_structure": "a calculated one from the Alexandria database"}, "values": {"mean_charges_e": {"Ba": 1.18, "Ru": -0.69, "Ga": 0.06}, "charges_of_unlike_sites_e": {"Ga1": 0.12, "Ga2": 0.03}, "mean_basin_volumes_Å3": {"Ba": 26.2, "Ru": 20.2, "Ga": 17.1}}, "ground_state": {"method": "r²SCAN", "program": "our DFT code", "energy_above_hull_meV_per_atom": 37, "magnetic_order": "antiferromagnetic", "kind_of_order_is_decided_in_this_method": false}, "notes_on_the_results": {"notes": ["The remaining notes are on the crystal's structure and ground state.", "The magnetic order is undecided, since the lowest states are too close to rank with confidence. Only some starts reach its moments, and DFT often gives such a metal moments that the real one lacks, so this one's may not be real."]}, "run_times": {"this_property": ["Our DFT code, r²SCAN single point with Bader charges (12 atoms, 420 k-points, spin-polarised): 1.9 min on 16 vCPUs (AMD EPYC)."]}}